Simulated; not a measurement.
{"formula": "Y3AuN", "space_group": "Cmcm", "property": "Bader charges", "method": {"name": "r²SCAN, with Bader's analysis of the density", "program": "our DFT code", "known_error": "In our tests on over 100 crystals, our DFT code's and VASP's mean charges of an element differed by 0.01 e in the median, and by about 0.3 e at most, in perchlorates, where our DFT code's match a calculation with all the electrons."}, "notes": ["Sites are numbered by element in the order of the structure's list, and are given only where an element's atoms differ by 0.05 e or more.", "A Bader charge is not an oxidation state: in a salt it's usually smaller, and in an alloy it also counts how the atoms share the space.", "Our own script averages the atoms' charges, and gives any maximum of the density on a bond between two like atoms of a non-metal or metalloid to those atoms.", "The values leave out spin–orbit coupling.", "The remaining notes are on the crystal's structure and ground state.", "r²SCAN can give a metal moments that are too large, or that the real one lacks, and can choose the wrong order."], "caution": "Some of these results are doubtful; see the notes after them.", "structure": {"cell": {"a": 3.586, "b": 12.611, "c": 9.512}, "sites": [["Y", "4c", 0, 0.0581, 0.25], ["Y", "8f", 0, 0.3752, 0.0581], ["Au", "4c", 0, 0.7484, 0.25], ["N", "4a", 0, 0, 0]], "relaxed_in": "r²SCAN", "starting_structure": "a calculated one from the Alexandria database"}, "values": {"mean_charges_e": null}, "ground_state": {"method": "r²SCAN", "program": "our DFT code", "energy_above_hull_meV_per_atom": 64, "magnetic_order": "ferromagnetic", "kind_of_order_is_decided_in_this_method": false}, "notes_on_the_results": {"notes": ["A run for this analysis departs from the ground state's: a moment differs by 1.17 μB. So one of the two isn't converged, or they are in different states. For that reason its figures, which follow, don't count as the crystal's values.", "Bader charges, in e, as each element's mean: Y +1.47, Au −2.36 and N −2.05.", "Where an element's atoms differ, their charges by site are: Y1 +1.23 and Y2 +1.59.", "The atoms' regions have mean volumes, in Å³, of: Y 17.7, Au 37.4 and N 17.0."]}, "run_times": {"this_property": ["Our DFT code, r²SCAN single point with Bader charges, 2 runs (10 atoms, 432 k-points, spin-polarised): 98 s to 1.9 min each on 16 vCPUs (AMD EPYC)."]}}